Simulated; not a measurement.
{"formula": "Ba3SrN2F2", "space_group": "Cm", "property": "spin–orbit splittings at the band edges", "method": {"name": "r²SCAN with spin–orbit coupling", "program": "dft", "known_error": "In our tests on 11 semiconductors with no atom heavier than tellurium, r²SCAN's split-off energies were typically 5% under the measured ones (in Carrier and Wei, arXiv:cond-mat/0403409), while its gaps are usually too narrow, and its spin splittings have had only one test against measurement (Sakano et al., arXiv:1205.3005)."}, "notes": ["The bands, and so the gap, were made self-consistent with spin–orbit coupling, with no atom moved.", "Coordinates of k are in the reciprocal axes of the conventional cell.", "The remaining notes are on the crystal's structure and ground state.", "The gap in r²SCAN is typically 20 to 30% too narrow, by our tests."], "structure": {"cell": {"a": 13.252, "b": 3.918, "c": 6.832, "beta": 99.78}, "sites": [["Ba", "2a", 0, 0, 0], ["Ba", "2a", 0.2276, 0, 0.7363], ["Ba", "2a", 0.4973, 0, 0.4917], ["Sr", "2a", 0.7211, 0, 0.2358], ["N", "2a", 0.1115, 0, 0.3585], ["N", "2a", 0.6103, 0, 0.8665], ["F", "2a", 0.3428, 0, 0.1334], ["F", "2a", 0.8486, 0, 0.5698]], "relaxed_in": "r²SCAN", "starting_structure": "a calculated one, made by putting other elements into a structure from the Materials Project or the Crystallography Open Database and relaxing it with the learned potential PET-OMat"}, "values": {"r²SCAN_gap_without_the_coupling_eV": 1.47, "r²SCAN_gap_with_the_coupling_eV": 1.45, "valence_top_at": "near k = (1, 0.08, 0)", "conduction_bottom_at": "zone-boundary point k = (1, 0, 0)", "valence_spin_splitting_meV": 27, "valence_spin_splitting_coefficient_α_eV_Å": 0.13, "conduction_spin_splitting_meV": 0, "conduction_spin_splitting_coefficient_α_eV_Å": "under 0.05"}, "ground_state": {"method": "r²SCAN", "program": "dft", "energy_above_hull_meV_per_atom": 3, "magnetic_order": "none"}, "notes_on_the_results": {"notes": ["Without the coupling, neither edge is a threefold level that lies clear of the other bands, so no split-off energy is given.", "Spins at the valence edge: the band's two branches lie 27 meV apart. The edge lies 0.134 Å⁻¹ from the zone-boundary point k = (1, 0, 0), where time reversal makes them meet, and 10 meV higher than the band there. Near that point they part by 2αk, with a linear coefficient α of 0.13 eV Å along [0 1 0] and next to nothing across it. The spins keep mostly to one axis, along [3 0 −2]. Their component along it makes up 99% of their squared length, with each direction of k weighted by its splitting squared. Rashba's pattern makes up 58% of the spins' squared length, with the same weights.", "Spins at the conduction edge: the band's two branches lie within 1 meV of each other. Near the zone-boundary point k = (1, 0, 0) they have no splitting that is linear in k, or one with a coefficient under 0.05 eV Å. The fit gives about 0.009, which is too small to be resolved here."]}, "run_times": {"this_property": ["r²SCAN+SOC single point with band energies (8 atoms, 60 k-points, with a search for the band edges over many further k-points): 27 s on 16 vCPUs (AMD EPYC)."]}}